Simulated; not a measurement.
{"material": "amorphous Ti₀.₉Ta₀.₁O₂.₀₅ on monolayer MoSe₂", "family": "amorphous insulators on monolayer channels", "design": {"channel": "MoSe2", "host": "Ti", "guest": "Ta", "share": 0.1, "nitrogen": 0}, "what": "one periodic stack of amorphous Ti₀.₉Ta₀.₁O₂.₀₅ and monolayer MoSe₂, with two interfaces", "formula": "Mo12Ta4Ti36H8O86Se24", "method": "A stack is periodic, with one perfect trigonal prismatic sheet of 12 formula units between the two faces of a film of the insulator. The film was melted and quenched alone by the learned potential PET-MAD, with every mass set to 25 u, and four hydrogens on each face, which extra anions balance (two H₂O in an oxide). Restraints kept it within 21 Å, the anions apart, and each hydrogen on an anion near its face. That potential, with D3's dispersion, laid the sheet on the film and set the stack's height. Then r²SCAN+rVV10 relaxed its atoms for up to about eight steps at Γ, and r²SCAN at one other k-point lined up the sheet and the film's middle by the potentials at their atoms. The insulator's edges are medians over 6 cells of the glass alone, which PET-MAD quenched and r²SCAN relaxed. They are from PBE0 with 1/ε∞ of exact exchange, in one snapshot of PET-MAD's zero-point and 300 K vibrations. The sheet is cut from the 2H crystal, as r²SCAN+rVV10 relaxes that. Its edges are the free sheet's in HSE06, each moved as spin–orbit coupling moves r²SCAN's. The code is our DFT code, but for the crystal, the spin–orbit shifts and the glass's ε∞, which are VASP's.", "check_against_measurements": {"summary": "This method failed its check, against 20 barriers for holes by photoemission on MoS₂ and WS₂ of one or more layers. A change of insulator was 1.31 eV off (root mean square), where 0.5 was allowed and predicting no change gives 1.28. The values were 1.0 eV off, and the worst, one each of TiO₂ and ZnO, 2.5 eV. Three changes of channel on silica were 0.95 eV off, against 0.57. Six conduction edges by internal photoemission were from 0.4 eV too low to 1.4 eV too high. These figures are from before hydrogen was tethered to the anions in the melt. The channel's gap, which the barrier for electrons subtracts, is unchecked, as are the density, the permittivity and the bonds.", "properties": {}}, "caveats": ["The barriers rest on the dipoles of the film's faces, which the potential and the assumed amount of hydrogen set, and the standard errors leave that out. The potential feels no long-range field, and nothing keeps a film unpolarised. So a stack's barriers are for the film's middle, between faces whose own can differ by 2 eV. An insulator that is grown on a sheet may meet it quite differently, and its screening of the sheet's gap isn't included.", "A stack has a gap if r²SCAN gives it over 0.3 eV at its one k-point. The others are averaged in, and the mean is unsound if they are the majority.", "By our own rule, a cell is partly crystallised if its cations' strongest Bragg peak is over half a perfect crystal's. Glassy ones have 0.15 to 0.4 of it, and some lie between.", "The hybrid's gaps of these glasses can miss those of real films by about 2 eV either way. Silica's is 9.9 eV against a measured 8.9 (Afanas'ev and Stesmans, 2000).", "The quick quench leaves defects in some films, such as molecules of water, or silicon with under four anions."], "this_stack": {"electron_barrier_ev": -0.028, "hole_barrier_ev": 2.882, "r2scan_gap_at_one_k_point_ev": 1.243}, "mean_of_all_stacks": {"electron_barrier_ev": 0.052, "hole_barrier_ev": 2.803, "percent_with_a_gap": 100.0}, "partly_crystallised": false, "strongest_bragg_peak_of_the_cations": 0.319, "closest_pair_across_without_hydrogen": {"atoms": "Se–O", "angstrom": 2.99}, "hydrogens_on_no_anion": 0, "oxygens_with_two_or_more_hydrogens": 2, "quench_ps": 15.0, "structure_from_learned_potential": {"lattice_angstrom": [[11.46, 0.0, 0.0], [-5.73, 9.924, 0.0], [0.0, 0.0, 22.907]], "sites_fractional": [["Mo", 0.1573, 0.6492, 0.0687], ["Se", 0.823, 0.3156, 0.9978], ["Se", 0.8252, 0.3161, 0.1418], ["Mo", 0.3245, 0.9825, 0.0696], ["Se", 0.9897, 0.6481, 0.9968], ["Se", 0.9912, 0.6496, 0.1412], ["Mo", 0.1599, 0.1488, 0.0693], ["Se", 0.8241, 0.8147, 0.9957], ["Se", 0.8225, 0.8129, 0.1402], ["Mo", 0.3228, 0.481, 0.0676], ["Se", 0.992, 0.1468, 0.9985], ["Se", 0.9899, 0.1485, 0.1392], ["Mo", 0.4897, 0.8149, 0.0684], ["Se", 0.1564, 0.4825, 0.9959], ["Se", 0.1575, 0.4825, 0.1407], ["Mo", 0.4915, 0.316, 0.0695], ["Se", 0.1588, 0.9824, 0.997], ["Se", 0.1569, 0.9816, 0.1418], ["Mo", 0.6564, 0.6473, 0.0679], ["Se", 0.3255, 0.3145, 0.9962], ["Se", 0.3247, 0.317, 0.1412], ["Mo", 0.8228, 0.9795, 0.0689], ["Se", 0.4904, 0.6489, 0.9956], ["Se", 0.4879, 0.6464, 0.1389], ["Mo", 0.6575, 0.1492, 0.07], ["Se", 0.3242, 0.8167, 0.9965], ["Se", 0.3237, 0.815, 0.1414], ["Mo", 0.8238, 0.4823, 0.0696], ["Se", 0.4917, 0.1497, 0.9977], ["Se", 0.4911, 0.1493, 0.142], ["Mo", 0.991, 0.8153, 0.0688], ["Se", 0.6576, 0.4807, 0.9964], ["Se", 0.6576, 0.4834, 0.1416], ["Mo", 0.9911, 0.3168, 0.0686], ["Se", 0.658, 0.9831, 0.9966], ["Se", 0.6569, 0.9802, 0.1414], ["Ti", 0.8345, 0.4687, 0.7097], ["Ti", 0.2003, 0.0309, 0.481], ["O", 0.5297, 0.4445, 0.5343], ["Ta", 0.6771, 0.9402, 0.5085], ["O", 0.6615, 0.2916, 0.7199], ["O", 0.4393, 0.0904, 0.3198], ["O", 0.0719, 0.8822, 0.5422], ["Ti", 0.0551, 0.9535, 0.6172], ["O", 0.3088, 0.3613, 0.5888], ["Ti", 0.6012, 0.8014, 0.6316], ["O", 0.4446, 0.0078, 0.6545], ["Ti", 0.8418, 0.1074, 0.6331], ["O", 0.9739, 0.6586, 0.7239], ["Ta", 0.1453, 0.6823, 0.6995], ["O", 0.2422, 0.6979, 0.6295], ["Ti", 0.6069, 0.1082, 0.699], ["O", 0.1334, 0.2866, 0.5107], ["O", 0.7225, 0.5464, 0.7336], ["O", 0.4005, 0.2213, 0.6945], ["O", 0.1806, 0.0135, 0.7542], ["O", 0.6974, 0.1494, 0.3936], ["O", 0.9368, 0.2702, 0.5985], ["O", 0.4111, 0.4188, 0.3182], ["Ti", 0.9546, 0.6911, 0.495], ["Ti", 0.7621, 0.7574, 0.4079], ["O", 0.5041, 0.0749, 0.8629], ["O", 0.9281, 0.8556, 0.6713], ["O", 0.4987, 0.8435, 0.8088], ["O", 0.9014, 0.1751, 0.7056], ["O", 0.7108, 0.2403, 0.279], ["O", 0.932, 0.7648, 0.4251], ["Ti", 0.2966, 0.0193, 0.6974], ["O", 0.3484, 0.6384, 0.2961], ["O", 0.2689, 0.832, 0.7446], ["O", 0.8582, 0.8851, 0.3488], ["Ti", 0.3377, 0.3651, 0.5016], ["O", 0.0629, 0.0511, 0.4558], ["O", 0.9649, 0.1475, 0.3654], ["Ti", 0.6083, 0.0982, 0.3264], ["Ti", 0.3237, 0.2746, 0.372], ["O", 0.5116, 0.2138, 0.5788], ["O", 0.0192, 0.644, 0.5654], ["O", 0.6132, 0.7035, 0.2539], ["O", 0.9995, 0.4826, 0.6687], ["Ti", 0.9862, 0.1515, 0.8367], ["Ti", 0.3229, 0.5199, 0.7042], ["O", 0.6065, 0.7357, 0.3605], ["Ti", 0.0158, 0.183, 0.4425], ["O", 0.3216, 0.1238, 0.4153], ["Ti", 0.2047, 0.7886, 0.5754], ["O", 0.0842, 0.0719, 0.8597], ["O", 0.4445, 0.0673, 0.7573], ["O", 0.2584, 0.6455, 0.4129], ["O", 0.3225, 0.5143, 0.4847], ["O", 0.7097, 0.7852, 0.7518], ["O", 0.6559, 0.9442, 0.6896], ["Ti", 0.5184, 0.0643, 0.5756], ["O", 0.6845, 0.3383, 0.443], ["O", 0.227, 0.8886, 0.8533], ["O", 0.5178, 0.8682, 0.4618], ["O", 0.1834, 0.0862, 0.3277], ["O", 0.3508, 0.9437, 0.5393], ["O", 0.7957, 0.4844, 0.6268], ["O", 0.1442, 0.8095, 0.3306], ["O", 0.852, 0.6034, 0.3189], ["O", 0.7712, 0.9525, 0.5844], ["O", 0.8408, 0.0989, 0.4762], ["Ti", 0.1064, 0.9423, 0.8231], ["Ti", 0.6683, 0.537, 0.5927], ["O", 0.3738, 0.8727, 0.3694], ["O", 0.219, 0.891, 0.4414], ["O", 0.449, 0.6632, 0.6651], ["Ti", 0.6174, 0.2219, 0.8132], ["O", 0.1564, 0.852, 0.65], ["Ti", 0.995, 0.6635, 0.3668], ["Ti", 0.5276, 0.3862, 0.7328], ["Ti", 0.6725, 0.9213, 0.7734], ["O", 0.8843, 0.9924, 0.2552], ["Ti", 0.2489, 0.6958, 0.337], ["O", 0.5338, 0.8586, 0.5736], ["Ta", 0.1543, 0.5059, 0.4787], ["O", 0.5347, 0.3246, 0.8058], ["O", 0.2345, 0.6983, 0.5105], ["O", 0.7472, 0.3157, 0.8641], ["O", 0.4454, 0.3698, 0.4358], ["Ti", 0.0179, 0.3489, 0.7286], ["Ti", 0.7203, 0.8676, 0.2919], ["O", 0.6719, 0.0977, 0.7728], ["O", 0.9443, 0.2484, 0.8893], ["O", 0.207, 0.571, 0.7405], ["O", 0.991, 0.3506, 0.445], ["Ti", 0.4861, 0.6059, 0.3096], ["O", 0.6339, 0.9606, 0.2972], ["Ti", 0.6279, 0.4501, 0.4622], ["O", 0.0269, 0.1094, 0.6109], ["O", 0.0046, 0.5968, 0.4469], ["O", 0.1121, 0.2427, 0.266], ["Ti", 0.9352, 0.4545, 0.5863], ["O", 0.1691, 0.3785, 0.6699], ["O", 0.6801, 0.5737, 0.4049], ["Ti", 0.0054, 0.0541, 0.3162], ["O", 0.0844, 0.291, 0.7882], ["Ti", 0.8405, 0.7421, 0.7366], ["O", 0.2345, 0.0832, 0.6314], ["O", 0.9039, 0.3952, 0.7634], ["O", 0.5394, 0.426, 0.6456], ["O", 0.8231, 0.011, 0.8182], ["O", 0.778, 0.5865, 0.5158], ["O", 0.6442, 0.1016, 0.5139], ["O", 0.6912, 0.1417, 0.6272], ["O", 0.4193, 0.4611, 0.745], ["Ti", 0.3435, 0.8242, 0.4519], ["Ti", 0.3934, 0.2612, 0.6115], ["Ta", 0.3917, 0.929, 0.8155], ["O", 0.7276, 0.8207, 0.474], ["O", 0.2052, 0.3009, 0.4066], ["O", 0.8323, 0.3662, 0.5277], ["Ti", 0.2836, 0.9877, 0.3594], ["O", 0.6762, 0.6911, 0.6114], ["Ti", 0.7787, 0.2469, 0.4631], ["O", 0.2966, 0.1806, 0.5251], ["O", 0.5758, 0.562, 0.8727], ["O", 0.0718, 0.5677, 0.3359], ["O", 0.9402, 0.8108, 0.8027], ["Ti", 0.1143, 0.295, 0.5919], ["O", 0.1085, 0.4737, 0.5581], ["H", 0.8036, 0.3038, 0.2877], ["H", 0.0836, 0.2389, 0.2258], ["H", 0.208, 0.3059, 0.2681], ["H", 0.7616, 0.5431, 0.3327], ["H", 0.818, 0.2935, 0.872], ["H", 0.5651, 0.4789, 0.8568], ["H", 0.5555, 0.6022, 0.8402], ["H", 0.0166, 0.3391, 0.8963]]}, "structure_after_r2scan": {"lattice_angstrom": [[11.46, 0.0, 0.0], [-5.73, 9.924, 0.0], [0.0, 0.0, 22.907]], "sites_fractional": [["Mo", 0.145, 0.6263, 0.0682], ["Se", 0.8093, 0.2913, 0.997], ["Se", 0.8128, 0.2927, 0.1413], ["Mo", 0.3117, 0.9589, 0.0692], ["Se", 0.9774, 0.6253, 0.9959], ["Se", 0.9788, 0.6259, 0.1412], ["Mo", 0.1463, 0.1248, 0.0687], ["Se", 0.8113, 0.7916, 0.9956], ["Se", 0.811, 0.7901, 0.1409], ["Mo", 0.3109, 0.4581, 0.0673], ["Se", 0.9782, 0.1225, 0.9973], ["Se", 0.9783, 0.1267, 0.1395], ["Mo", 0.4779, 0.7917, 0.0686], ["Se", 0.1446, 0.4598, 0.9954], ["Se", 0.1452, 0.4592, 0.1404], ["Mo", 0.4797, 0.2925, 0.069], ["Se", 0.1456, 0.9585, 0.9961], ["Se", 0.1446, 0.9583, 0.1419], ["Mo", 0.6445, 0.6245, 0.0681], ["Se", 0.3126, 0.2908, 0.9956], ["Se", 0.3129, 0.2933, 0.1406], ["Mo", 0.8104, 0.9566, 0.0691], ["Se", 0.4786, 0.6258, 0.9953], ["Se", 0.4758, 0.6228, 0.1398], ["Mo", 0.645, 0.1247, 0.0696], ["Se", 0.3124, 0.7935, 0.9959], ["Se", 0.3114, 0.7916, 0.1415], ["Mo", 0.8112, 0.4589, 0.069], ["Se", 0.4789, 0.1255, 0.9971], ["Se", 0.4787, 0.1255, 0.1421], ["Mo", 0.9783, 0.7923, 0.0685], ["Se", 0.6452, 0.4581, 0.9957], ["Se", 0.6454, 0.4596, 0.1418], ["Mo", 0.978, 0.2928, 0.0678], ["Se", 0.6451, 0.9588, 0.9962], ["Se", 0.6444, 0.9569, 0.1419], ["Ti", 0.8373, 0.4777, 0.709], ["Ti", 0.2031, 0.0355, 0.4797], ["O", 0.5308, 0.4526, 0.534], ["Ta", 0.6829, 0.9465, 0.5103], ["O", 0.6653, 0.3006, 0.7187], ["O", 0.4423, 0.0973, 0.3178], ["O", 0.0743, 0.8875, 0.5425], ["Ti", 0.0559, 0.962, 0.6178], ["O", 0.3093, 0.3677, 0.5875], ["Ti", 0.6067, 0.8094, 0.6336], ["O", 0.4476, 0.0181, 0.6542], ["Ti", 0.8474, 0.1141, 0.6357], ["O", 0.9762, 0.6678, 0.7229], ["Ta", 0.1484, 0.6922, 0.6996], ["O", 0.245, 0.7061, 0.6297], ["Ti", 0.6104, 0.1181, 0.6991], ["O", 0.1274, 0.2688, 0.5136], ["O", 0.7247, 0.554, 0.7327], ["O", 0.4018, 0.2291, 0.6943], ["O", 0.1801, 0.0174, 0.7534], ["O", 0.6985, 0.1541, 0.3938], ["O", 0.9363, 0.2766, 0.6003], ["O", 0.4183, 0.4266, 0.3214], ["Ti", 0.9576, 0.6989, 0.4964], ["Ti", 0.7618, 0.7614, 0.4086], ["O", 0.5073, 0.084, 0.8631], ["O", 0.931, 0.8631, 0.6716], ["O", 0.5029, 0.8518, 0.8088], ["O", 0.9021, 0.1861, 0.7074], ["O", 0.7129, 0.2414, 0.2787], ["O", 0.9322, 0.7623, 0.4253], ["Ti", 0.2989, 0.0279, 0.6977], ["O", 0.3554, 0.6508, 0.2968], ["O", 0.2756, 0.8409, 0.7433], ["O", 0.861, 0.8874, 0.3507], ["Ti", 0.3317, 0.3659, 0.5001], ["O", 0.0633, 0.0496, 0.4525], ["O", 0.9673, 0.1526, 0.3641], ["Ti", 0.6093, 0.102, 0.3258], ["Ti", 0.325, 0.2793, 0.3711], ["O", 0.5168, 0.2244, 0.5785], ["O", 0.0234, 0.6495, 0.5654], ["O", 0.6155, 0.7072, 0.2554], ["O", 0.0033, 0.492, 0.6682], ["Ti", 0.9936, 0.1612, 0.837], ["Ti", 0.3251, 0.5286, 0.7049], ["O", 0.608, 0.74, 0.3622], ["Ti", 0.0191, 0.1856, 0.4416], ["O", 0.3271, 0.129, 0.415], ["Ti", 0.2088, 0.7977, 0.5756], ["O", 0.0939, 0.0836, 0.8586], ["O", 0.4472, 0.077, 0.7573], ["O", 0.2712, 0.6626, 0.4141], ["O", 0.3055, 0.508, 0.4821], ["O", 0.7109, 0.7945, 0.7469], ["O", 0.6617, 0.9563, 0.6898], ["Ti", 0.5242, 0.0755, 0.5763], ["O", 0.6842, 0.3414, 0.445], ["O", 0.2301, 0.8958, 0.8518], ["O", 0.5244, 0.8747, 0.4632], ["O", 0.1888, 0.0935, 0.3279], ["O", 0.3571, 0.9528, 0.5387], ["O", 0.7971, 0.4889, 0.6258], ["O", 0.1511, 0.8164, 0.3309], ["O", 0.8569, 0.5978, 0.3222], ["O", 0.7759, 0.9589, 0.5859], ["O", 0.8441, 0.1036, 0.4761], ["Ti", 0.1083, 0.9489, 0.8236], ["Ti", 0.6688, 0.542, 0.5923], ["O", 0.3839, 0.8878, 0.3716], ["O", 0.2175, 0.8941, 0.4413], ["O", 0.4527, 0.6721, 0.6666], ["Ti", 0.6193, 0.2293, 0.8141], ["O", 0.1593, 0.861, 0.6501], ["Ti", 0.003, 0.6695, 0.3682], ["Ti", 0.5286, 0.3943, 0.7329], ["Ti", 0.6768, 0.9301, 0.7738], ["O", 0.8847, 0.9917, 0.2567], ["Ti", 0.2581, 0.709, 0.3376], ["O", 0.5384, 0.8636, 0.575], ["Ta", 0.1481, 0.5217, 0.4752], ["O", 0.5381, 0.3333, 0.8051], ["O", 0.2394, 0.7095, 0.5116], ["O", 0.7542, 0.3249, 0.8623], ["O", 0.4449, 0.373, 0.4363], ["Ti", 0.0241, 0.3606, 0.7295], ["Ti", 0.7218, 0.8708, 0.2933], ["O", 0.6721, 0.105, 0.7733], ["O", 0.9517, 0.2555, 0.8897], ["O", 0.2071, 0.5781, 0.7409], ["O", 0.9953, 0.3555, 0.4449], ["Ti", 0.4884, 0.6111, 0.3104], ["O", 0.6353, 0.9636, 0.2989], ["Ti", 0.6267, 0.4533, 0.4626], ["O", 0.0268, 0.1175, 0.615], ["O", 0.0152, 0.6039, 0.4486], ["O", 0.1183, 0.235, 0.2635], ["Ti", 0.9367, 0.4584, 0.5863], ["O", 0.173, 0.3886, 0.6699], ["O", 0.6822, 0.577, 0.4051], ["Ti", 0.0072, 0.0558, 0.3165], ["O", 0.0906, 0.3001, 0.7875], ["Ti", 0.841, 0.7489, 0.7371], ["O", 0.2358, 0.0919, 0.6312], ["O", 0.909, 0.4072, 0.7629], ["O", 0.5393, 0.433, 0.6453], ["O", 0.8307, 0.0212, 0.8159], ["O", 0.7815, 0.5915, 0.5162], ["O", 0.6479, 0.1072, 0.5139], ["O", 0.6928, 0.1482, 0.627], ["O", 0.4191, 0.4672, 0.7458], ["Ti", 0.3523, 0.8379, 0.4536], ["Ti", 0.3944, 0.2682, 0.6107], ["Ta", 0.3962, 0.9381, 0.8153], ["O", 0.732, 0.8254, 0.4759], ["O", 0.2071, 0.3021, 0.409], ["O", 0.8383, 0.3723, 0.5264], ["Ti", 0.2883, 0.9958, 0.3584], ["O", 0.6792, 0.6969, 0.6116], ["Ti", 0.7792, 0.2487, 0.4627], ["O", 0.3001, 0.1854, 0.5244], ["O", 0.6256, 0.6005, 0.8635], ["O", 0.0833, 0.5754, 0.3395], ["O", 0.9408, 0.8194, 0.8026], ["Ti", 0.1157, 0.3053, 0.5904], ["O", 0.109, 0.4743, 0.5554], ["H", 0.8049, 0.3106, 0.2855], ["H", 0.0591, 0.2415, 0.2351], ["H", 0.1903, 0.2371, 0.2406], ["H", 0.7672, 0.5536, 0.3395], ["H", 0.8251, 0.3045, 0.8729], ["H", 0.611, 0.511, 0.8567], ["H", 0.5523, 0.6002, 0.8428], ["H", 0.0236, 0.3398, 0.905]]}, "definitions": "The barrier for holes is the channel's valence edge less the insulator's, and that for electrons is the insulator's conduction edge less the channel's. By our own rule, the glass's valence edge passes over one filled level for every 20 anions, which in oxides usually puts it 0.2 to 0.7 eV under the highest, and with nitrogen can put it further. Its conduction edge passes over up to as many empty levels that are spread over fewer than ten atoms.", "run_times": ["r²SCAN and HSE06 on the channel in our DFT code, 2 runs (3 to 12 atoms): 10 to 58 s each on 16 vCPUs (AMD EPYC).", "melt, quench and vibrations of the glass with PET-MAD, 6 runs (107 atoms): 2,342 to 2,543 s each on 4 vCPUs (AMD EPYC).", "r²SCAN relaxation of the glass in our DFT code, 6 runs (107 atoms): 296 to 766 s each on 16 vCPUs (AMD EPYC).", "levels of the glass in our DFT code, once with HSE06 and twice with dielectric-dependent PBE0, 6 runs (107 atoms): 340 to 568 s each on 16 vCPUs (AMD EPYC, Intel Xeon).", "melt and quench of the film with PET-MAD, 16 runs (134 atoms): 2,154 to 2,543 s each on 4 vCPUs (AMD EPYC, Intel Xeon).", "relaxation of the sheet on the film with PET-MAD and D3, 16 runs (170 atoms): 380 to 1,174 s each on 4 vCPUs (AMD EPYC, Intel Xeon).", "r²SCAN+rVV10 relaxation of the stack in our DFT code, 16 runs (170 atoms): 89 to 233 s each on 16 vCPUs (AMD EPYC, Intel Xeon)."]}